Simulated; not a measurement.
{"formula": "CsSb2F7", "space_group": "C2/c", "property": "surface energy and band edges", "of": {"face": "(0 1 0)", "termination": "2 F, with F at 0.41 Å beneath it as cut"}, "method": {"name": "r²SCAN on a slab, with HSE06 for the band edges that are marked so", "program": "dft", "known_error": "In our tests on ten faces, ionisation energies were on average 0.4 eV off in HSE06 and 0.8 in r²SCAN, and up to 1.1 and 1.7 too low (MgO), and seven faces' affinities 0.3 and 0.4 eV off on average, and up to 0.9 and 1.2; the surface energy is untested."}, "notes": ["The slab is bare and stoichiometric. A learned potential (PET-OMat) chose its cut and starting positions, from which r²SCAN relaxed it, with its middle held. A reconstruction may have been missed.", "The values leave out spin–orbit coupling.", "The remaining notes are on the crystal's structure and ground state.", "The gap of a halide in r²SCAN is typically 25 to 35% too narrow, by our tests."], "structure": {"cell": {"a": 19.306, "b": 6.877, "c": 5.516, "beta": 90.44}, "sites": [["Cs", "4c", 0.25, 0.25, 0], ["Sb", "8f", 0.0814, 0.2324, 0.5332], ["F", "4e", 0, 0.9203, 0.25], ["F", "8f", 0.0814, 0.3799, 0.8369], ["F", "8f", 0.1316, 0.0198, 0.6961], ["F", "8f", 0.1777, 0.3317, 0.4955]], "relaxed_in": "r²SCAN", "starting_structure": "a measured one from the Crystallography Open Database", "slab": {"atoms": 120, "thickness_A": 20.6, "surface_cell": {"a": 5.52, "b": 19.31, "gamma": 90.4}}}, "values": {"surface_energy_J_per_m2": 0.15, "ionisation_energy_eV": 7.36, "electron_affinity_eV": 2.52, "ionisation_energy_hse06_eV": 7.92, "electron_affinity_hse06_eV": 2.27, "gap_at_face_eV": 4.84, "tensile_surface_stress_averaged_over_directions_N_per_m": 0.1, "outer_atoms_move_out_from_slab_middle_A": {"F": -0.08}}, "ground_state": {"method": "r²SCAN", "program": "dft", "energy_above_hull_meV_per_atom": 0, "magnetic_order": "none"}, "notes_on_the_results": {"notes": ["The cut breaks 7.5 Cs–F (3.14 to 3.20 Å) bonds per nm², besides 3.8 Sb–F (2.73 Å) contacts, for the two new faces together."]}, "run_times": {"this_property": ["The learned potential PET-OMat, first guess at the structure, which DFT may not use (20 atoms): 13 s on 4 vCPUs (AMD EPYC).", "The learned potential PET-OMat, screening and relaxations of candidate slabs, 3 runs (at most 128 atoms): from 77 s (1 face) to 16 min (15 faces) on 16 vCPUs (AMD EPYC), summing to 20 min.", "r²SCAN relaxation in a fixed cell, 8 runs (cell with vacuum): from 25 s (60 atoms, 9 k-points, 2 steps) to 85 s (100 atoms, 4 k-points, 7 steps) on 16 vCPUs, summing to 5.7 min.", "r²SCAN single point, 11 runs (cell with vacuum): from 11 s (40 atoms, 6 k-points) to 55 s (120 atoms, 8 k-points) on 16 vCPUs, summing to 5.3 min.", "r²SCAN single point, 4 runs: from 12 s (20 atoms, 36 k-points) to 39 s (40 atoms, 6 k-points, cell with vacuum) on 4 vCPUs, summing to 81 s.", "r²SCAN single point with band energies, 4 runs (cell with vacuum): from 55 s (60 atoms, 12 k-points, bands at 29 k-points) to 2.3 min (120 atoms, 8 k-points, bands at 14 k-points) on 16 vCPUs (AMD EPYC), summing to 6.3 min.", "r²SCAN single point with band energies, 2 runs (20 atoms, bands at 1 k-point): 9 s (25 k-points) and 10 s (18 k-points) on 4 vCPUs.", "HSE06 single point with band energies (20 atoms, 18 k-points, bands at 3 k-points): 25 s on 16 vCPUs (AMD EPYC).", "HSE06 single point, 4 runs (cell with vacuum): from 43 s (40 atoms, 6 k-points) to 2.4 min (80 atoms, 3 k-points) on 16 vCPUs, summing to 6.2 min.", "Together these used 12 vCPU-hours.", "These runs were for 4 cuts of its faces together."]}}